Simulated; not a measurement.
{"formula": "Ba2MgPt3Ga4", "space_group": "P-4m2", "property": "electric field gradients and quadrupole couplings", "method": {"name": "r²SCAN", "program": "dft", "known_error": "These runs use's own PAW data, which differ from the ground state's."}, "notes": ["The gradients are for atoms at rest. Vzz is the tensor's principal value of largest size. A coupling is the size of eQVzz/h, for the isotope's tabulated quadrupole moment Q (Stone, IAEA, INDC(NDS)-0833, 2021). A site's number counts its element's sites in the structure's order.", "Spin–orbit coupling is left out, which can move the gradients at and beside Pt. In our tests it moved some heavy elements' by next to nothing, and Bi's in Bi₂Se₃ by over half."], "caution": "Some of these results are doubtful; see the notes after them.", "structure": {"cell": {"a": 4.494, "c": 10.792}, "sites": [["Ba", "2g", 0, 0.5, 0.2567], ["Mg", "1a", 0, 0, 0], ["Pt", "1b", 0.5, 0.5, 0], ["Pt", "2g", 0, 0.5, 0.6191], ["Ga", "1c", 0.5, 0.5, 0.5], ["Ga", "1d", 0, 0, 0.5], ["Ga", "2g", 0, 0.5, 0.8645]], "relaxed_in": "r²SCAN", "starting_structure": "a calculated one from the Alexandria database"}, "values": {"sites": {"Ba": {"Vzz_1e21_V_per_m2": 3.25, "asymmetry": 0.22, "isotope": "137Ba", "quadrupole_coupling_size_MHz": 18.6, "highest_NQR_line_MHz": 9.35}, "Mg": {"Vzz_1e21_V_per_m2": 0.17, "asymmetry": 0.0, "isotope": "25Mg", "quadrupole_coupling_size_MHz": 0.794, "highest_NQR_line_MHz": 0.238}, "Pt1": {"Vzz_1e21_V_per_m2": 12.2, "asymmetry": 0.0, "Vzz_axis": "along c"}, "Pt2": {"Vzz_1e21_V_per_m2": -8.92, "asymmetry": 0.03, "Vzz_axis": "along c (towards a neighbouring Ga)"}, "Ga1": {"Vzz_1e21_V_per_m2": -0.61, "asymmetry": 0.0, "isotope": "69Ga", "quadrupole_coupling_size_MHz": 2.52, "highest_NQR_line_MHz": 1.26}, "Ga2": {"Vzz_1e21_V_per_m2": null}, "Ga3": {"Vzz_1e21_V_per_m2": 1.96, "asymmetry": 0.74, "isotope": "69Ga", "quadrupole_coupling_size_MHz": 8.12, "highest_NQR_line_MHz": 4.42}}}, "ground_state": {"method": "r²SCAN", "program": "dft", "energy_above_hull_meV_per_atom": 105, "magnetic_order": "none"}, "notes_on_the_results": {"notes": ["In 10²¹ V/m², Vzz comes out as +0.22 (asymmetry 0.00) at Ga2. That isn't given as a value, since it changes much with the k-points.", "By Löwdin's projections in the DFT code, Pt1's d orbitals hold 9.10 electrons, and dxy + dx²−y² − (dxz + dyz)/2 − dz² is −0.02, with z along the axis of Vzz; Pt2's d orbitals hold 9.04 electrons, and dxy + dx²−y² − (dxz + dyz)/2 − dz² is −0.02, with z along the axis of Vzz. These counts move charge from anions to cations, so they compare only between sites with like neighbours, and to about 0.03 electron. A positive imbalance makes Vzz more positive, but uneven p orbitals, which aren't counted, often outweigh it.", "The gradient at Pt1 and Pt2 is what is left of large parts that cancel.", "At Ba, Mg, Ga1 and Ga3, a coarser mesh of k-points may change the gradient by up to a quarter, or by 0.04 × 10²¹ V/m² where it is small.", "We haven't compared a gradient at Pt1 and Pt2 with measurement, so the known error doesn't cover it."]}, "run_times": {"this_property": ["r²SCAN single point with electric field gradients (10 atoms, 1,800 k-points): 2.2 min on 4 vCPUs (Intel Xeon).", "r²SCAN single point with electric field gradients on a coarser k-mesh as a check (10 atoms, 800 k-points): 75 s on 4 vCPUs (Intel Xeon).", "r²SCAN single point (10 atoms, 384 k-points): 81 s on 4 vCPUs (Intel Xeon).", "Together these used 19 vCPU-minutes."]}}